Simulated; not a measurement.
{"formula": "BaGd2CrO5", "space_group": "Immm", "property": "relaxed structure and formation energy", "method": {"name": "r²SCAN+U (U = 1 eV on Cr)", "program": "dft", "known_error": "On oxides and halides with a U in our tests, it missed measured formation enthalpies by 0.03 eV per atom and volumes by 1% on average. Its competing phases and elements may have used any of our builds. Put on one zero, their energies agreed within 0.13 meV per atom in nine of ten, but about one magnetic run in fifty ended in another state."}, "notes": ["DFT took every step of the relaxation. No distortion of lower symmetry was looked for, except any that an order of spins or orbitals brings, so the crystal may be unstable against one.", "The hull is built from a list of measured and predicted phases of these elements, in the same method. Most of those were relaxed by a learned potential and then loosely by DFT, which in a few left the potential's cell as it was.", "The energies of the metals with a U, and of O₂, F₂ and Cl₂, each have a shift that is fitted to measured formation enthalpies.", "The states at the Fermi level are averaged over about 0.1 eV.", "A label such as O1 counts that element's sites, in the structure's order.", "The formation energy is relative to bcc Ba, ferromagnetic hcp Gd, Cr's fitted energy and O₂'s fitted energy.", "Our list of phases has no other structure of this formula, so none was compared.", "r²SCAN+U can choose the wrong magnetic order, or give one to a crystal that really has none."], "caution": "Some of these results are doubtful; see the notes after them.", "structure": {"cell": {"a": 3.843, "b": 5.848, "c": 11.147}, "sites": [["Ba", "2a", 0, 0, 0], ["Gd", "4j", 0.5, 0, 0.2881], ["Cr", "2c", 0.5, 0.5, 0], ["O", "2d", 0.5, 0, 0.5], ["O", "8l", 0, 0.2298, 0.3627]], "relaxed_in": "r²SCAN+U (U = 1 eV on Cr)", "before_relaxation": {"source": "a guess, made by putting other elements into a structure that a learned potential had relaxed, and scaling its cell", "space_group": "Immm", "cell": {"a": 3.894, "b": 5.896, "c": 11.478}, "sites": [["Ba", "2a", 0, 0, 0], ["Gd", "4j", 0.5, 0, 0.2901], ["Cr", "2c", 0.5, 0.5, 0], ["O", "2d", 0.5, 0, 0.5], ["O", "8l", 0, 0.2335, 0.3645]]}}, "values": {"formation_energy_eV_per_atom": -3.133, "energy_above_hull_meV_per_atom": 102, "band_gap_eV": 0.0, "states_at_fermi_level_per_eV_per_atom": 0.15, "unenhanced_sommerfeld_coefficient_mJ_per_K2_per_mol_of_atoms": 0.34, "density_g_per_cm3": 7.74, "volume_Å3_per_atom": 13.92, "magnetic_order": "ferrimagnetic", "kind_of_order_is_decided_in_this_method": false, "net_moment_μB_per_formula_unit": 11.92, "dimensions_of_bonding": 3, "is_polar": false, "nearest_neighbours_Å": {"Cr–O": 1.92, "Gd–O": 2.31, "Ba–O": 2.92}, "neighbours": {"Ba": "10 O at 2.92 Å", "Gd": "7 O (2 at 2.31, 1 at 2.36 and 4 at 2.49 Å)", "Cr": "6 O (2 at 1.92 and 4 at 2.04 Å) [CrO₆ octahedron, angles 83 to 97°]", "O1": "2 Cr at 1.92 Å (180° apart), 2 Gd at 2.36 Å and 2 Ba at 2.92 Å", "O2": "1 Cr at 2.04 Å, 3 Gd (1 at 2.31 and 2 at 2.49 Å) and 2 Ba at 2.92 Å"}, "shortest_distances_of_other_pairs_Å": {"Gd–Cr": 3.04, "Ba–Cr": 3.5, "Gd–Gd": 3.6, "Ba–Gd": 3.74, "Ba–Ba": 3.84, "Cr–Cr": 3.84}, "lowest_mixture_of_other_formulas": [{"formula": "BaGd2O4", "space_group": "Pnma", "share_of_atoms": 0.648, "formation_energy_eV_per_atom": -3.564, "structure_is_from": "the Materials Project"}, {"formula": "GdCrO3", "space_group": "Pnma", "share_of_atoms": 0.185, "formation_energy_eV_per_atom": -3.168, "structure_is_from": "the Materials Project"}, {"formula": "BaCr2O4", "space_group": "Pmmn", "share_of_atoms": 0.13, "formation_energy_eV_per_atom": -2.611, "structure_is_from": "the Materials Project"}, {"formula": "Cr", "share_of_atoms": 0.037}], "energy_above_that_mixture_meV_per_atom": 102, "lower_form_from_a_second_start": {"space_group": "Immm", "cell": {"a": 3.794, "b": 5.834, "c": 11.8}, "sites": [["Ba", "2a", 0, 0, 0], ["Gd", "4j", 0.5, 0, 0.2947], ["Cr", "2c", 0.5, 0.5, 0], ["O", "2d", 0.5, 0, 0.5], ["O", "8l", 0, 0.2421, 0.3492]]}}, "notes_on_the_results": {"notes": ["A second start reached a lower form with another magnetic state, so the kind of order isn't decided.", "Through its 10 O, Ba shares faces with 2 Ba, 4 Gd and 4 Cr, edges with 4 Gd, and corners with 2 Ba and 8 Gd. Through its 7 O, Gd shares faces with 2 Ba and 2 Cr, edges with 2 Ba and 6 Gd, and corners with 4 Ba, 1 Gd and 2 Cr. Through its 6 O, Cr shares faces with 4 Ba and 4 Gd, and corners with 4 Gd and 2 Cr (Cr–O–Cr 180°).", "Started from a learned potential's guess instead, DFT relaxes the crystal into another form, with space group Immm and 14.51 Å³ per atom, which is 16 meV per atom lower, and which the energy above the hull doesn't count. That form is antiferromagnetic, with moments of up to 6.85 μB within atomic spheres.", "Neighbours in that form: Ba has 10 O (2 at 2.92 and 8 at 3.00 Å). Gd has 7 O (2 at 2.27, 1 at 2.42 and 4 at 2.45 Å). Cr has 6 O (2 at 1.90 and 4 at 2.27 Å, the nearest two 180° apart) [CrO₆ octahedron, uneven bonds, angles 77 to 103°]. O1 has 2 Cr at 1.90 Å (180° apart), 2 Gd at 2.42 Å and 2 Ba at 2.92 Å. O2 has 3 Gd (1 at 2.27 and 2 at 2.45 Å), 1 Cr at 2.27 Å and 2 Ba at 3.00 Å. The shortest Gd–Cr distance is 3.08 Å, Ba–Cr 3.48 Å, Gd–Gd 3.64 Å, Ba–Gd 3.79 Å, Ba–Ba 3.79 Å and Cr–Cr 3.79 Å.", "The other values and the later notes are of the crystal, and not of that form.", "The lowest calculated mixture of competing phases rests on the fitted energy of Cr, with which that metal's compounds are usually off by 0.1 eV for each of its atoms, and seldom by over 0.3. Alloys and other metal-rich compounds of Cr are left out in r²SCAN+U, and one of them might lower the mixture.", "Occupations of the d shells' natural orbitals, out of 1 for each spin, with U = 1 eV on Cr: Cr, majority 0.99, 0.98, 0.97, 0.30 × 2 and minority 0.24, 0.23, 0.15, 0.13, 0.11.", "The electrons with a U may settle in several states, and this is the lowest that a search found in this cell.", "It has no gap, as the valence and conduction bands overlap, by at least 0.32 eV.", "The crystal comes out as a metal with its U, which suits insulators: a U favours moments, and an order of charges or orbitals that would open a gap can be missed."]}, "run_times": {"relaxation_and_ground_state": ["The learned potential PET-OMat, first guess at the structure, which DFT may not use (9 atoms): 8 s on 4 vCPUs (Intel Xeon).", "r²SCAN+U single point, 24 runs (spin-polarised): from 7 s (9 atoms, 48 k-points, light settings) to 44 s (9 atoms, 384 k-points) on 4 vCPUs, summing to 7.5 min.", "r²SCAN+U single point, 16 runs (spin-polarised): from 5 s (18 atoms, 64 k-points, light settings) to 94 s (18 atoms, 512 k-points) on 16 vCPUs, summing to 5.6 min.", "r²SCAN+U search for the lowest filling of the orbitals, 4 runs (spin-polarised, light settings): from 18 s to 56 s (both of those: 9 atoms, 32 k-points) on 4 vCPUs, summing to 2.0 min.", "r²SCAN+U relaxation, 6 runs (spin-polarised): from 21 s (18 atoms, 72 k-points, 5 steps) to 97 s (18 atoms, 180 k-points, 5 steps) on 16 vCPUs (Intel Xeon), summing to 3.7 min.", "r²SCAN+U single point with band energies, 7 runs (9 atoms, 1,024 k-points, spin-polarised): from 10 s (bands at 15 k-points) to 42 s (bands at 249 k-points) on 16 vCPUs, summing to 3.5 min.", "Together these used 4.1 vCPU-hours."]}}